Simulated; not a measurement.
{"formula": "BaCd2As2", "space_group": "P-3m1", "property": "point defect", "of": {"defect": "Cd on Ba's site"}, "method": {"name": "r²SCAN+rVV10 supercell at one k-point, searched from several starting structures in PBEsol, corrected for its size, and set against HSE06's band edges", "program": "VASP 6.6.1, with our DFT code for the band edges and the permittivity, and pydefect 0.10.1 for the correction"}, "notes": ["Charges from +2 to −2 were calculated, in a supercell of 50 atoms whose images lie 11.0 Å apart. There, at one mean-value k-point, away from Γ, VASP relaxed 18 defect structures with PBEsol, and then, with r²SCAN+rVV10, the best at each charge that the defect held. A relaxation stops, often at its first step in the second functional, once it is predicted to gain under 4 meV more in the first or 8 meV in the second, and that gain is counted. One that runs out of steps may have up to 50 meV left. The size correction (after Kumagai and Oba) uses a static permittivity of 19 to 23 by axis.", "An electron that might trap itself beside it wasn't sought. Only the nearest neighbours are listed, so longer bonds may be left out."], "caution": "Some of these results are doubtful; see the notes after them.", "values": {"host_band_gap_eV": 0.98, "stable_charges": [0], "transition_levels": [], "formation_energy_with_fermi_level_at_valence_band_top_eV": {"0": 0.51}, "formation_energy_with_fermi_level_in_mid_gap_eV": 0.51, "growth_for_these_energies": {"favours_the_defect": "most", "chemical_potentials_from_elements_at_0_K_eV": {"Cd": 0.0, "Ba": -3.26}, "in_equilibrium_with": ["solid Cd₃As₂ from the Materials Project"]}, "opposite_growth": {"chemical_potentials_from_elements_at_0_K_eV": {"Cd": -0.06, "Ba": -1.86}, "in_equilibrium_with": ["solid Ba₂CdAs₂ from the Materials Project"], "adds_to_formation_energy_eV": 1.45}}, "structure": {"cell": {"a": 4.521, "c": 7.688}, "sites": [["Ba", "1a", 0, 0, 0], ["Cd", "2d", "1/3", "2/3", 0.3708], ["As", "2d", "1/3", "2/3", 0.7367]], "relaxed_in": "r²SCAN+rVV10", "starting_structure": "a calculated one from the Materials Project"}, "ground_state": {"method": "r²SCAN+rVV10", "program": "our DFT code", "energy_above_hull_meV_per_atom": 0, "magnetic_order": "none"}, "notes_on_the_results": {"notes": ["Aligned by the mean electrostatic potential, HSE06's valence-band top lies 0.16 eV below r²SCAN+rVV10's, and its conduction-band bottom 0.15 eV above r²SCAN+rVV10's, whose gap is 0.68 eV with the supercell's settings. Unless it is said below, a deep level stays put while those edges move, so its depth changes by that edge's shift.", "The defect is neutral at every Fermi level, with no level in the gap.", "At a charge of 0, it has 3 As at 2.83 Å and 5 Cd at 3.30 to 4.02 Å, where Ba had 6 As at 3.30 Å and 6 Cd at 3.86 Å (of which 1 Cd is now 4.56 Å away and 3 As are now 3.76 Å away), and lies 0.8 Å off the site.", "With the Fermi level at the valence-band top, the formation energy is 1.55 eV at a charge of +2. By these runs that charge is never stable, and in a larger cell the defect may not keep it.", "The remaining notes are on the crystal's structure and ground state.", "Learned potentials relaxed some other structures of this formula and put them higher, and DFT didn't calculate them, so one may still be lower.", "At its size, the gap in r²SCAN+rVV10 is typically 20 to 40% too narrow, by our tests, and can be under half the real one."], "on_the_method": {"known_error": "This sort of defect wasn't checked systematically, but donors' levels deeper than 0.1 eV were 0.4 eV from measured ones on average, and anion vacancies' 0.6 eV; formation energies were 0.5 eV off for Schottky and Frenkel pairs, nearly all in halides, and a like calculation of neutral oxygen vacancies was 0.8 eV off."}}, "run_times": {"this_property": ["Our DFT code, r²SCAN single point, 2 runs (5 atoms): 4 s (75 k-points) and 6 s (320 k-points) on 4 vCPUs (AMD EPYC).", "Our DFT code, r²SCAN single point with band energies, 5 runs (5 atoms, 196 k-points): from 5 s (bands at 6 k-points) to 11 s (bands at 118 k-points) on 4 vCPUs (AMD EPYC), summing to 35 s.", "Our DFT code, HSE06 single point with band energies (5 atoms, 144 k-points, bands at 1 k-point): 22 s on 16 vCPUs (AMD EPYC).", "Our DFT code, r²SCAN single point with band energies (5 atoms, 196 k-points, bands at 4 k-points): 13 s on 4 vCPUs (Intel Xeon).", "Our DFT code, r²SCAN DFPT Γ-point phonons, permittivity and Born charges with their ground state (5 atoms, 320 k-points, 845-point k-mesh for the density and further k-points of its own for the field's response): 42 s on 16 vCPUs (AMD EPYC).", "pydefect, finite-size charge corrections, 16 runs: 2 to 3 s each on 4 vCPUs, summing to 38 s.", "Its runs, timed or not, include those on the perfect crystal, and any on an element, but not those behind its hull of competing phases."]}}